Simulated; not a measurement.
{"formula": "RbAgBiCl6", "space_group": "C2", "property": "band gap", "method": {"name": "HSE06, without phonons or spin–orbit coupling, but for the values that name the coupling", "program": "dft", "known_error": "We have no test on such magnets, and in our tests on 44 magnetic insulators of 3d metals HSE06 missed the measured gap by 0.7 eV on average."}, "notes": ["Whether the gap is direct is judged in the zone of the magnetic cell, which is twice as large as the crystal's primitive cell and folds its bands.", "That is with the moments along c, and is only an estimate, since a magnet's band edges may be other states in the two methods.", "The remaining notes are on the crystal's structure and ground state.", "r²SCAN+rVV10 can choose the wrong magnetic order, or give one to a crystal that really has none."], "caution": "The crystal's structure or ground state is in some doubt; see the notes after the results.", "values": {"band_gap_eV": 1.54, "gap_type": "indirect", "least_direct_gap_eV": 1.64, "band_gap_with_spin_orbit_eV": 1.53, "sizes_of_the_largest_moments_within_atomic_spheres_μB": {"Ag": 0.43, "Cl": 0.13}}, "structure": {"cell": {"a": 7.15, "b": 11.685, "c": 6.902, "beta": 93.79}, "sites": [["Rb", "2a", 0, 0, 0], ["Ag", "2b", 0, 0.3215, 0.5], ["Bi", "2b", 0, 0.6617, 0.5], ["Cl", "4c", 0.1187, 0.4707, 0.7277], ["Cl", "4c", 0.1781, 0.7988, 0.7471], ["Cl", "4c", 0.1781, 0.1742, 0.696]], "relaxed_in": "r²SCAN+rVV10", "starting_structure": "a calculated one from the Alexandria database"}, "ground_state": {"method": "r²SCAN+rVV10", "program": "dft", "energy_above_hull_meV_per_atom": 66, "band_gap_eV": 0.66, "band_gap_with_spin_orbit_eV": 0.65, "magnetic_order": "antiferromagnetic", "kind_of_order_is_decided_in_this_method": false}, "notes_on_the_results": {"notes": ["The gap with spin–orbit coupling is HSE06's, less the 0.01 eV that the coupling takes from the gap in r²SCAN+rVV10 on this structure.", "The coupling changes the ground state's gap by at most a third, and on average narrows its direct gaps by under a third of the least one, so the bands are taken not to be inverted by it.", "The remaining notes are on the crystal's structure and ground state.", "The magnetic order is undecided, since the lowest states are too close to rank with confidence.", "The gap depends on the order: in r²SCAN+rVV10 and on the same k-points, another state, with a net moment of 1.0 μB per formula unit, has a gap that is 0.11 eV narrower."]}, "run_times": {"this_property": ["HSE06 single point with band energies (18 atoms, 18 k-points, bands at 5 k-points, spin-polarised): 83 s on 32 vCPUs (Intel Xeon)."]}}